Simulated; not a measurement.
{"formula": "Rb4CuSi2O7", "space_group": "P-1", "property": "band gap", "method": {"name": "HSE06, without phonons or spin–orbit coupling", "program": "dft", "known_error": "In our tests on nine magnetic oxides of copper, HSE06's gap was always wider than the measured one, by 1.4 eV on average."}, "notes": ["Whether the gap is direct is judged in the zone of the magnetic cell, which is twice as large as the crystal's primitive cell and folds its bands.", "Excitations within a partly filled d shell can absorb light far below this gap.", "The remaining notes are on the crystal's structure and ground state.", "r²SCAN can choose the wrong magnetic order, or give one to a crystal that really has none."], "structure": {"cell": {"a": 6.279, "b": 7.131, "c": 7.156, "alpha": 114.57, "beta": 100.43, "gamma": 107.86}, "sites": [["Rb", "2i", 0.1804, 0.4204, 0.7791], ["Rb", "2i", 0.4357, 0.9567, 0.7235], ["Cu", "1a", 0, 0, 0], ["Si", "2i", 0.2825, 0.4202, 0.275], ["O", "1h", 0.5, 0.5, 0.5], ["O", "2i", 0.0245, 0.2599, 0.267], ["O", "2i", 0.2957, 0.6415, 0.2628], ["O", "2i", 0.3133, 0.2296, 0.0638]], "relaxed_in": "r²SCAN", "starting_structure": "a calculated one from the Materials Project"}, "values": {"band_gap_eV": 3.81, "gap_type": "indirect, but nearly direct", "least_direct_gap_eV": 3.83, "sizes_of_the_largest_moments_within_atomic_spheres_μB": {"Cu": 0.69}}, "ground_state": {"method": "r²SCAN", "program": "dft", "energy_above_hull_meV_per_atom": 1, "band_gap_eV": 1.69, "magnetic_order": "antiferromagnetic"}, "run_times": {"this_property": ["HSE06 single point with band energies (28 atoms, 18 k-points, bands at 6 k-points, spin-polarised): 49 s on 32 vCPUs (AMD EPYC)."]}}